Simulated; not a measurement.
{"formula": "HfCu2P2", "space_group": "P-3m1", "property": "vacancy", "of": {"defect": "Cu vacancy", "charge": 0}, "method": {"name": "r²SCAN supercell, relaxed in a fixed cell", "program": "dft", "known_error": "In 25 pure metals the vacancy's energy was 0.3 eV from the measured one on average and up to 1.1 eV off; no alloy or metallic compound was checked, and of magnetic compounds only two oxides, whose O vacancies were 0.3 and 0.9 eV too high."}, "notes": ["It is in a supercell of 60 atoms that repeats every 9.7 Å.", "In the compound the chemical potential of Cu is at most its element's, and wherever it is lower, the vacancy costs less by as much.", "The values leave out spin–orbit coupling."], "structure": {"cell": {"a": 3.782, "c": 6.134}, "sites": [["Hf", "1a", 0, 0, 0], ["Cu", "2d", "1/3", "2/3", 0.3646], ["P", "2d", "1/3", "2/3", 0.7527]], "relaxed_in": "r²SCAN", "starting_structure": "a calculated one from the Materials Project"}, "values": {"formation_energy_with_its_atom_put_in_its_element_eV": 0.27, "the_same_with_no_atom_moved_eV": 0.35, "element_as": "fcc Cu (space group Fm-3m)", "change_of_net_moment_muB": 0.0}, "ground_state": {"method": "r²SCAN", "program": "dft", "energy_above_hull_meV_per_atom": 0, "magnetic_order": "none"}, "notes_on_the_results": {"notes": ["Relaxing moves the nearest atoms: 4 P by 0.05 Å inwards on average; 3 Cu by 0.03 Å inwards.", "A learned potential (PET-OMat) gave DFT its first guess, and found no other low minimum by pushing the atoms around this vacancy."]}, "run_times": {"this_property": ["The learned potential PET-OMat, relaxations of a supercell with a vacancy (59 atoms, 1 defect position): 28 s on 16 vCPUs (AMD EPYC).", "r²SCAN relaxation in a fixed cell, 2 runs (3×3×3 k-mesh, 4 steps): 51 s (60 atoms) and 71 s (59 atoms) on 16 vCPUs (Intel Xeon).", "r²SCAN single point, 5 runs: from 28 s (5 atoms, 2,100 k-points) to 2.8 min (59 atoms, 175 k-points) on 16 vCPUs (Intel Xeon), summing to 6.0 min.", "r²SCAN single point (5 atoms, 324 k-points): 6 s on 4 vCPUs (Intel Xeon).", "Together these used 2.3 vCPU-hours.", "Its runs, timed or not, include those on the perfect crystal, but not any shared ones behind its element's energy."]}}